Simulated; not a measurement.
{"fragment": "Rh(CH2CHCH2)(CO)", "formula": "RhC4H5O", "face": "Rh(111)", "about": "Part of a network of reactions for the thermal atomic layer deposition of Rh on itself. The slab was cut from the crystal at rev-vdW-DF2's lattice (a = 3.811 Å), and is 6.6 Å thick, with its lowest 50% of atoms held. In rev-vdW-DF2's tests of this slab with Cl, CO and an adatom, a finer k-mesh than the energies' moved an energy of adsorption by up to 0.01 eV (0.6%), a wider cell (where the site was the same) by 0.04 eV (2.1%), and more held layers by 0.06 eV (3.0%), where the percentages are of those energies' mean size. The clean slab has no moment in rev-vdW-DF2, but r²SCAN+rVV10 has a magnetic state that is 3 meV an atom lower, which isn't used.", "method": "Plane-wave PAW DFT. rev-vdW-DF2 made the structures and vibrations, from starts that learned potentials proposed, and r²SCAN+rVV10, optB88-vdW and RPBE are single points on those structures. optB88-vdW is close kin to rev-vdW-DF2, so their agreement shows little, and RPBE has no dispersion, so it binds large fragments too weakly. A star marks what is adsorbed. Each fragment is alone in its cell on a clean face, where a film that grows is crowded and rough. Energies are electronic, with no zero-point energy unless they say so. The slab is Rh64, with its lowest 32 atoms held, in a cell of 1.01 nm² by 25 Å, with a dipole correction. Its k-mesh is 2×2 shifted for structures and 3×3 shifted for energies, which are extrapolated from a Gaussian smearing of 0.2 eV. Each energy had a search for lower electronic states. rev-vdW-DF2's also tested for a magnet, and the other methods have spin only where it found one. Free molecules and solids were relaxed in rev-vdW-DF2 too, in cells and meshes of their own, and each method has one cutoff for them and the slab. Atoms count as bonded within 1.22 times the sum of their covalent radii plus 0.1 Å, and hollows of different stacking aren't told apart. Wavenumbers are with the slab held still, so by the reduced mass the stretch of a bond to one of its atoms is too low, by up to about half where that atom is much the lighter.", "search": "The learned potential PET-MAD relaxed 112 starts, which were made by docking it at random sites. It then tried 96 changes to the lowest. Another learned potential relaxed 144 more starts. DFT relaxed 5 of the proposed structures.", "known_errors": ["Against 9 binding energies of H, O and small molecules on Ru, Rh and Ir, derived from measurements, the mean absolute error was 0.33 eV (29% of the mean size) in rev-vdW-DF2, 0.49 (43%) in r²SCAN+rVV10, 0.33 (29%) in optB88-vdW and 0.29 (25%) in RPBE. In rev-vdW-DF2, all of them were too strong. RPBE's error is mostly that of NH₃ and two alkanes, which it binds too weakly or not at all. In rev-vdW-DF2, 7 differences between them of over 0.2 eV (0.61 on average) were 25% off, and 100% had the right sign. So rev-vdW-DF2 missed our pass mark (0.2 eV and 25%, with differences under 50% off and 85% right in sign). Trends between faces are barely tested. No measured case had a halogen, a precursor or a large ligand, or was on Mo or a compound.", "In all 26 whole reactions that were checked against tabulated enthalpies (of metal halides, carbonyls and RuO₄), all four methods put the way from the gaseous precursor to the film too far uphill, by a mean 1.6 to 1.9 eV a molecule (47% to 57% of the mean size). Their spread doesn't show this error, and how it's shared among the steps is unknown.", "A random 75 early fragments were searched again, about three times as hard and from another seed. In rev-vdW-DF2 that found a state over 0.1 eV lower (3% of a mean formation energy) in 6 of them, by at most 0.8 eV. The larger ones among them had had about 50 to 65 starts on PET-MAD, where later ones have 112."], "first_starts_that_became_something_else_on_PET-MAD": {"Rh(CO)* + CH2CHCH2*": 4}, "formation_energy_eV": {"reaction": "Rh(solid) + 4 CH4(g) + H2O(g) → Rh(CH2CHCH2)(CO)* + 6.5 H2(g)", "rev-vdW-DF2": 3.65, "r²SCAN+rVV10": 3.96, "optB88-vdW": 3.5, "RPBE": 4.81, "range": "1.31 eV, 33% of their mean size (0.46 eV without RPBE)", "signs": "agree"}, "in_rev-vdW-DF2": {"bonded": "Rh to 3 Rh; C to 1 Rh", "bonds_to_the_slab_Å": {"Rh1–Rh(s)": [2.5, 2.63, 2.69], "C10–Rh(s)": [1.95]}, "own_bonds_Å": {"Rh1–C2": 2.17, "Rh1–C5": 2.14, "C2–C5": 1.42, "Rh1–C7": 2.17, "C5–C7": 1.42, "Rh1–C10": 2.06, "C10–O11": 1.18}, "bader_charge_e": 0.02, "bader_charges_e": {"Rh1": 0.29, "C2": -0.12, "C5": -0.05, "C7": -0.1, "C10": 0.83, "O11": -1.1}, "work_function_eV": {"clean": 5.43, "with_it": 4.81}, "d_band_centre_of_the_bonded_atoms_when_clean_eV": -1.77, "largest_move_of_a_slab_atom_Å": 0.19, "wavenumbers_cm-1": "43 47 61 76 103 111 167 218 335 353 375 388 415 446 499 703 726 886 900 915 956 1000 1192 1205 1372 1448 1476 1813 3005 3028 3054 3088 3121", "poses_and_their_eV_above_it_on_the_structures_mesh": [["Rh to 3 Rh; C to 1 Rh", 0.0], ["Rh to 3 Rh; C to 3 Rh", 0.05], ["Rh to 3 Rh; C to 1 Rh", 0.09], ["Rh to 3 Rh; C to 1 Rh (×2)", 0.11]], "structure_Å": "Rh1 0.00 0.00 2.09; C2 -0.24 -1.80 3.29; H3 -0.23 -2.78 2.81; H4 -1.16 -1.55 3.84; C5 0.99 -1.15 3.60; H6 1.93 -1.59 3.28; C7 0.94 0.19 4.05; H8 1.85 0.78 4.12; H9 0.10 0.54 4.67; C10 -0.27 2.04 2.13; O11 -0.49 2.79 3.01; Rh(s) -1.54 -0.48 0.02; Rh(s) 1.27 -0.47 0.00; Rh(s) -0.13 1.89 0.19"}, "run_times": ["a search for a fragment's poses with the learned potential PET-MAD (75 atoms): 984 s on 16 vCPUs (AMD EPYC).", "relaxations with a learned potential, and not DFT (75 atoms): 37 s on one shared H100.", "rev-vdW-DF2 relaxation of a slab, 6 runs (64 to 75 atoms): 27 to 479 s each on 16 vCPUs (AMD EPYC).", "rev-vdW-DF2 single point on a slab, with a search for lower electronic states, 4 runs (64 to 75 atoms): 18 to 425 s each on 16 vCPUs (AMD EPYC).", "r²SCAN+rVV10 single point on a slab, with a search for lower electronic states, 2 runs (64 to 75 atoms): 101 to 208 s each on 16 vCPUs (AMD EPYC).", "optB88-vdW single point on a slab, with a search for lower electronic states, 2 runs (64 to 75 atoms): 40 to 68 s each on 16 vCPUs (AMD EPYC).", "RPBE single point on a slab, with a search for lower electronic states, 2 runs (64 to 75 atoms): 29 to 68 s each on 16 vCPUs (AMD EPYC).", "rev-vdW-DF2 force constants of an adsorbate by finite differences in the DFT code, 2 runs (75 atoms): 503 to 792 s each on 16 vCPUs (AMD EPYC)."]}